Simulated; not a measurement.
{"formula": "Zr4Ru5Al", "space_group": "P4/mmm", "property": "Bader charges", "method": {"name": "r²SCAN, with Bader's analysis of the density", "program": "our DFT code", "known_error": "In our tests on over 100 crystals, our DFT code's and VASP's mean charges of an element differed by 0.01 e in the median, and by about 0.3 e at most, in perchlorates, where our DFT code's match a calculation with all the electrons."}, "notes": ["Sites are numbered by element in the order of the structure's list, and are given only where an element's atoms differ by 0.05 e or more.", "A Bader charge is not an oxidation state: in a salt it's usually smaller, and in an alloy it also counts how the atoms share the space.", "Our own script averages the atoms' charges, and gives any maximum of the density on a bond between two like atoms of a non-metal or metalloid to those atoms.", "Electrons between the atoms, as in an electride, count as an atom's unless the density has a maximum there."], "structure": {"cell": {"a": 3.225, "c": 15.915}, "sites": [["Zr", "2g", 0, 0, 0.1038], ["Zr", "2g", 0, 0, 0.3115], ["Ru", "1c", 0.5, 0.5, 0], ["Ru", "2h", 0.5, 0.5, 0.2049], ["Ru", "2h", 0.5, 0.5, 0.4094], ["Al", "1b", 0, 0, 0.5]], "relaxed_in": "r²SCAN", "starting_structure": "a calculated one from the Open Quantum Materials Database"}, "values": {"mean_charges_e": {"Zr": 1.56, "Ru": -1.58, "Al": 1.63}, "charges_of_unlike_sites_e": {"Ru1": -1.53, "Ru2": -1.52, "Ru3": -1.65}, "mean_basin_volumes_Å3": {"Zr": 12.8, "Ru": 21.4, "Al": 7.3}}, "ground_state": {"method": "r²SCAN", "program": "our DFT code", "energy_above_hull_meV_per_atom": 21, "magnetic_order": "none"}, "run_times": {"this_property": ["Our DFT code, r²SCAN single point with Bader charges (10 atoms, 512 k-points): 25 s on 4 vCPUs (AMD EPYC)."]}}